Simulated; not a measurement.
{"formula": "SrYAl6", "space_group": "Pmm2", "property": "Bader charges", "method": {"name": "r²SCAN, with Bader's analysis of the density", "program": "our DFT code", "known_error": "In our tests on over 100 crystals, our DFT code's and VASP's mean charges of an element differed by 0.01 e in the median, and by about 0.3 e at most, in perchlorates, where our DFT code's match a calculation with all the electrons."}, "notes": ["Sites are numbered by element in the order of the structure's list, and are given only where an element's atoms differ by 0.05 e or more.", "A Bader charge is not an oxidation state: in a salt it's usually smaller, and in an alloy it also counts how the atoms share the space.", "Our own script averages the atoms' charges, and gives any maximum of the density on a bond between two like atoms of a non-metal or metalloid to those atoms.", "Electrons between the atoms, as in an electride, count as an atom's unless the density has a maximum there."], "values": {"mean_charges_e": {"Sr": 1.23, "Y": 1.46, "Al": -0.45}, "charges_of_unlike_sites_e": {"Al1": -0.36, "Al2": -0.31, "Al3": -0.52, "Al4": -0.48}, "mean_basin_volumes_Å3": {"Sr": 19.1, "Y": 18.1, "Al": 22.3}}, "structure": {"cell": {"a": 4.492, "b": 6.178, "c": 6.169}, "sites": [["Sr", "1a", 0, 0, 0], ["Y", "1d", 0.5, 0.5, 0.2236], ["Al", "1b", 0, 0.5, 0.8583], ["Al", "1c", 0.5, 0, 0.4047], ["Al", "2g", 0, 0.2568, 0.4807], ["Al", "2h", 0.5, 0.2803, 0.7404]], "relaxed_in": "r²SCAN", "starting_structure": "a calculated one from the Alexandria database"}, "ground_state": {"method": "r²SCAN", "program": "our DFT code", "energy_above_hull_meV_per_atom": 100, "magnetic_order": "none"}, "run_times": {"this_property": ["Our DFT code, r²SCAN single point with Bader charges (8 atoms, 504 k-points): 19 s on 4 vCPUs (AMD EPYC)."]}}